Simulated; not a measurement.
{"series": "On bare α-Al₂O₃(0001), one Al atom takes one dmae after another", "what_changes": "their number", "about": "These values are gathered from the members' own records, and the series may have further members that aren't given here. A pair of members is compared in the methods that have both. The methods disagree on it if two put it in opposite orders, each by more than any stated margin, and it's otherwise too close to tell if one is within that margin. Signs are counted likewise. A percentage is null where the mean size is within the margin. Agreement between methods doesn't show that they're right.", "quantities": [{"quantity": "the energy to take up the last ligand from its acid, in eV", "methods_and_checks": ["A model of a step in thermal atomic layer etching. Materials and reagents are varied systematically, so this pair needn't be a known or workable etch. Each value is the energy of its equation's right side less the left, so a large positive one is a very unfavourable step. What isn't in square brackets is a gas. Each gas is the one written molecule, though some would condense or form dimers, as those of Al and Ga do strongly. Plane-wave PAW DFT, with no zero-point terms. Learned potentials proposed the structures, r²SCAN+rVV10 converged them, and any other method is a single point on those. RPBE has no dispersion term, so can put a state that dispersion binds, as it does a large adsorbed molecule, far too high. This sort missed our check against whether acetylacetone etches oxide powders continuously, a little or not at all, which tests only an order. Over 9 cases, the energy of an atom's whole removal from one flat face in r²SCAN+rVV10 put 7 of 20 like pairs (35%) in the measured order, where the mark was 75% and chance gives 50%. So these energies alone don't tell which oxides an acid etches. No other acid was tested. Split afterwards, 4 of 6 pairs of one valence were right, but only 3 of the other 14. The likely reason is that these energies lack the entropy of the gas that is used up, and so favour a metal that takes more ligands. With two or more ligands on the atom, one search alone can miss a far lower form. "], "members": [{"member": "1", "note": "[surface] + Hdmae → [Al with 1 dmae, 1 H]. dmae is 2-dimethylaminoethoxide.", "r²SCAN+rVV10": -3.55, "HSE06-D3(BJ)": -3.57, "rev-vdW-DF2": -3.24, "RPBE": -2.07, "ωB97M-V": -3.57}, {"member": "2", "note": "[Al with 1 dmae, 1 H] + Hdmae → [Al with 2 dmae, 2 H]. With 2 dmae, the Al atom has moved 3.0 Å from its site. dmae is 2-dimethylaminoethoxide. Its own record lists a doubt.", "r²SCAN+rVV10": -3.51, "HSE06-D3(BJ)": -3.41, "rev-vdW-DF2": -3.16, "RPBE": -1.53, "ωB97M-V": -3.55}, {"member": "3", "note": "[Al with 2 dmae, 2 H] + Hdmae → [Al with 3 dmae, 3 H]. With 2 dmae, the Al atom has moved 3.0 Å from its site. With 3 dmae, the Al atom has moved 5.6 Å from its site. dmae is 2-dimethylaminoethoxide. Its own record lists a doubt.", "r²SCAN+rVV10": -2.72, "HSE06-D3(BJ)": -2.8, "rev-vdW-DF2": -2.44, "RPBE": -0.99, "ωB97M-V": -2.76}], "agreement": {"margin": 0.03, "all methods but RPBE": {"on_each_member's_sign": {"agree": 3, "disagree": 0}, "on_each_pair's_order": {"agree": 2, "disagree": 0, "too_close_to_tell": 1}}, "all methods": {"on_each_member's_sign": {"agree": 3, "disagree": 0}, "on_each_pair's_order": {"agree": 2, "disagree": 0, "too_close_to_tell": 1}}, "HSE06-D3(BJ) against r²SCAN+rVV10": {"on_each_member's_sign": {"agree": 3, "disagree": 0}, "on_each_pair's_order": {"agree": 3, "disagree": 0}, "mean_difference": 0.0, "mean_absolute_difference_as_percent_of_the_mean_size": 2.0, "mean_absolute_difference_in_changes_between_members_as_percent_of_their_mean_size": 21.7}, "rev-vdW-DF2 against r²SCAN+rVV10": {"on_each_member's_sign": {"agree": 3, "disagree": 0}, "on_each_pair's_order": {"agree": 3, "disagree": 0}, "mean_difference": 0.313, "mean_absolute_difference_as_percent_of_the_mean_size": 9.6, "mean_absolute_difference_in_changes_between_members_as_percent_of_their_mean_size": 8.4}, "ωB97M-V against r²SCAN+rVV10": {"on_each_member's_sign": {"agree": 3, "disagree": 0}, "on_each_pair's_order": {"agree": 2, "disagree": 0, "too_close_to_tell": 1}, "mean_difference": -0.0333, "mean_absolute_difference_as_percent_of_the_mean_size": 1.0, "mean_absolute_difference_in_changes_between_members_as_percent_of_their_mean_size": 2.4}, "RPBE against r²SCAN+rVV10": {"on_each_member's_sign": {"agree": 3, "disagree": 0}, "on_each_pair's_order": {"agree": 3, "disagree": 0}, "mean_difference": 1.73, "mean_absolute_difference_as_percent_of_the_mean_size": 53.1, "mean_absolute_difference_in_changes_between_members_as_percent_of_their_mean_size": 60.2}}}]}